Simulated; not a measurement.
{"formula": "K2WF7", "space_group": "C2/c", "property": "electric field gradients and quadrupole couplings", "method": {"name": "r²SCAN+U (U = 3 eV on W)", "program": "dft", "known_error": "In our tests on 74 crystals, none a known magnet or with a U, 83 quadrupole couplings lay typically 10% from the measured ones, but small ones can be far off, and in four salts with nearly degenerate d orbitals Fe's Mössbauer splittings were mostly 1.6 to 3 times too large."}, "notes": ["The gradients are for atoms at rest. Vzz is the tensor's principal value of largest size. A coupling is the size of eQVzz/h, for the isotope's tabulated quadrupole moment Q (Stone, IAEA, INDC(NDS)-0833, 2021). A site's number counts its element's sites in the structure's order.", "Spin–orbit coupling is left out, which can move the gradients at and beside W. In our tests it moved some heavy elements' by next to nothing, and Bi's in Bi₂Se₃ by over half.", "We haven't compared a gradient at W with measurement, so the known error doesn't cover it.", "The gradients are those of the magnetic state, whose order, uneven filling of the orbitals or slight distortion can give a site a gradient or an asymmetry that the structure's symmetry forbids. Where it makes a site's atoms differ, the largest is given. An NQR line leaves out the hyperfine field of that order, which would split it.", "The remaining notes are on the crystal's structure and ground state.", "The gap in r²SCAN+U may be too narrow, but a U on Mo or W can also open a gap in a crystal that is really a metal.", "The magnetic orders were compared without spin–orbit coupling, which is strong on W, and can change which is lowest.", "r²SCAN+U can choose the wrong magnetic order, or give one to a crystal that really has none.", "A U can give moments to a compound with one d electron that really has none, as it does the metal SrVO₃, and VO₂, whose ions really pair."], "caution": "The crystal's structure or ground state is in some doubt; see the notes after the results.", "structure": {"cell": {"a": 13.487, "b": 6.838, "c": 9.317, "beta": 129.99}, "sites": [["K", "8f", 0.1847, 0.0736, 0.2728], ["W", "4e", 0, 0.6113, 0.25], ["F", "4e", 0, 0.903, 0.25], ["F", "8f", 0.091, 0.355, 0.0155], ["F", "8f", 0.1159, 0.381, 0.3634], ["F", "8f", 0.1525, 0.318, 0.7828]], "relaxed_in": "r²SCAN+U (U = 3 eV on W)", "starting_structure": "a calculated one from the Alexandria database"}, "values": {"sites": {"K": {"Vzz_1e21_V_per_m2": 1.99, "asymmetry": 0.17, "Vzz_axis": "at 84° to its shortest bond (to F)", "isotope": "39K", "quadrupole_coupling_size_MHz": 2.9, "highest_NQR_line_MHz": 1.46}, "W": {"Vzz_1e21_V_per_m2": 28.0, "asymmetry": 0.12}, "F1": {"Vzz_1e21_V_per_m2": 11.4, "asymmetry": 0.22}, "F2": {"Vzz_1e21_V_per_m2": 9.3, "asymmetry": 0.59}, "F3": {"Vzz_1e21_V_per_m2": 12.8, "asymmetry": 0.14}, "F4": {"Vzz_1e21_V_per_m2": 10.3, "asymmetry": 0.58}}}, "ground_state": {"method": "r²SCAN+U", "program": "dft", "energy_above_hull_meV_per_atom": 31, "magnetic_order": "ferromagnetic", "kind_of_order_is_decided_in_this_method": false}, "notes_on_the_results": {"notes": ["The remaining notes are on the crystal's structure and ground state.", "The crystal lies 31 meV per atom above another structure of this formula, one built by analogy with a form of K₂NbF₇, in space group P2_1/c.", "The magnetic order is undecided, since the lowest states are too close to rank with confidence.", "The gap depends on the order: in r²SCAN+U and on the same k-points, another state, with opposed spins and no net moment, has a gap that is 0.11 eV wider.", "The electrons with a U may settle in several states, and this is the lowest that a search found in this cell."]}, "run_times": {"this_property": ["r²SCAN+U single point with electric field gradients (20 atoms, 135 k-points, spin-polarised): 39 s on 16 vCPUs (Intel Xeon)."]}}